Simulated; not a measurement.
{"formula": "LaGaO3", "space_group": "Pnma", "property": "the electronic and static permittivities, Born charges and optical vibrations at Γ", "method": {"name": "the dielectric response, starting from the crystal as relaxed in r²SCAN+rVV10", "program": "our DFT code", "run_in": "r²SCAN+rVV10", "as_run": ["Our DFT code calculated the response to a field by perturbation theory in r²SCAN, and the vibrations at Γ from displacements in r²SCAN+rVV10, for the relaxed crystal."], "by_quantity": ["birefringence: r²SCAN, of the electrons alone, at long wavelengths; in size", "electronic permittivity: r²SCAN", "refractive index: r²SCAN, of the electrons alone, at long wavelengths"], "in_general": "Perturbation theory gives the electronic permittivity and, except in most magnets, the Born charges. Where it can't take the ground state's functional, another stands in. Harmonic vibrations give the ions' part. Against measurements, r²SCAN's electronic permittivity was typically 5% off (HSE06's 2%), at worst 31% high or 66% low, and the top frequency 3%. Across 120 crystals, r²SCAN's static permittivity was typically 4% off below 20, and 21% above. Our DFT code gives the electrons' response and force constants. A repeat uses VASP. Our own scripts take slopes where runs give only forces or Berry phases, impose symmetry and sum rules, find the modes, and apply Gonze and Lee's formulas."}, "notes": ["Our DFT code calculated the response to a field by perturbation theory in r²SCAN, and the vibrations at Γ from displacements in r²SCAN+rVV10, for the relaxed crystal."], "structure": {"cell": {"a": 5.48, "b": 7.752, "c": 5.512}, "sites": [["La", "4c", 0.0176, 0.25, 0.4951], ["Ga", "4a", 0, 0, 0], ["O", "4c", -0.0072, 0.25, 0.9314], ["O", "8d", 0.2287, 0.5367, 0.7291]], "relaxed_in": "r²SCAN+rVV10", "starting_structure": "a measured one from the Crystallography Open Database"}, "values": {"electronic_permittivity": "4.63 (in r²SCAN)", "static_permittivity": 26.0, "refractive_index": "2.152 (in r²SCAN)", "birefringence": "0.038 (in r²SCAN)", "lowest_optical_vibration_at_Γ_in_cm⁻¹": 60, "highest_vibration_at_Γ_without_the_longitudinal_shift_in_cm⁻¹": 722, "highest_vibration_at_Γ_with_the_longitudinal_shift_in_cm⁻¹": 722}, "notes_on_the_results": {"notes": ["Electronic permittivity ε∞, with the ions held: 4.59 along a, 4.57 along b and 4.73 along c, with a mean of 4.63. Well below the gap and above the vibrations, the mean gives a refractive index of 2.152, and the birefringence is 0.038.", "Born charges in e, as means over directions: La +4.30, Ga +3.33, O1 −2.55 (principal values −2.72, −2.68 and −2.25), O2 −2.54.", "Static permittivity, with the ions free and the cell held: 29.7 along a, 24.4 along b and 23.9 along c, with a mean of 26.0. Of the 21.4 that the ions add to the mean, 4.19 comes from the vibration at 151 cm⁻¹ (kinetic energy 45% La, 29% O and 26% Ga), 2.70 from that at 163 cm⁻¹ (44% La, 35% Ga and 21% O) and 2.45 from that at 271 cm⁻¹ (51% O and 49% Ga). The lowest vibration that adds 0.1 or more is at 126 cm⁻¹ (77% La and 19% Ga), and adds 0.71. The polar vibrations' mean frequency, weighted by what each adds and taken over inverse squares, is 197 cm⁻¹.", "Optical vibrations at Γ, without the longitudinal shift, run from 60 to 722 cm⁻¹, and number 57. The lowest one's kinetic energy is 71% La and 29% O, and the highest one's 100% O. With the field that a long polar wave brings, the polar vibrations reach 671 cm⁻¹ at most, so the highest frequency is still the 722 of one that isn't polar."]}, "run_times": {"this_calculation": ["Our DFT code, r²SCAN+rVV10 finite-difference Γ-point phonons with their ground state (20 atoms, 36 k-points): 3.4 min on 16 vCPUs (AMD EPYC).", "Our DFT code, r²SCAN DFPT permittivity and Born charges with their ground state (20 atoms, 36 k-points, 144-point k-mesh for the field's response in a reduced basis): 93 s on 16 vCPUs (Intel Xeon).", "Together these used 79 vCPU-minutes."]}}